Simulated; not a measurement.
{"formula": "Cu5Cr2O2(PO4)4", "space_group": "C2", "property": "refractive index and optical absorption", "method": {"name": "r²SCAN+U by independent particles, moved to HSE06's gap, without excitons, local fields, phonons or spin–orbit coupling", "program": "dft", "known_error": "We have no test on magnets, and in our tests on 54 other crystals with direct gaps over 1.2 eV, it missed the refractive index measured below the gap by 3% on average."}, "notes": ["The onsets share the error of HSE06's gap. In our tests on 44 magnetic insulators of 3d metals, HSE06 missed the measured gap, mostly an edge of absorption, by 0.7 eV on average, and was usually too wide.", "The remaining notes are on the crystal's structure and ground state.", "r²SCAN+U can choose the wrong magnetic order, or give one to a crystal that really has none."], "caution": "Some of these results are doubtful; see the notes after them.", "structure": {"cell": {"a": 12.999, "b": 6.372, "c": 8.285, "beta": 112.05}, "sites": [["Cu", "2a", 0, 0, 0], ["Cu", "4c", 0.1232, 0.2787, 0.7684], ["Cu", "4c", 0.1247, 0.7887, 0.7678], ["Cr", "4c", 0.1072, 0.5322, 0.4699], ["P", "4c", 0.1268, 0.0309, 0.4093], ["P", "4c", 0.1581, 0.5341, 0.0956], ["O", "4c", 0.0244, 0.0276, 0.2369], ["O", "4c", 0.0555, 0.5334, 0.6626], ["O", "4c", 0.1135, 0.7386, 0.992], ["O", "4c", 0.1136, 0.3333, 0.991], ["O", "4c", 0.1148, 0.2241, 0.5146], ["O", "4c", 0.1169, 0.8395, 0.5185], ["O", "4c", 0.1351, 0.536, 0.2603], ["O", "4c", 0.2129, 0.0352, 0.8575], ["O", "4c", 0.2326, 0.0309, 0.373]], "relaxed_in": "r²SCAN+U (U = 1 eV on Cr)", "starting_structure": "a calculated one from the Open Quantum Materials Database"}, "values": {"refractive_index_at_long_wavelengths": 1.9, "electronic_permittivity": 3.6, "refractive_index_at_589_nm": 1.97, "refractive_index_at_589_nm_by_polarisation": {"nearly perpendicular to the bc plane": 1.89, "along b": 1.98, "at 9° from c": 2.04}, "birefringence_at_long_wavelengths": 0.129, "birefringence_at_589_nm": 0.157, "abbe_number": 13, "onset_of_direct_absorption_at_1_per_μm_eV": 2.95, "onset_above_band_gap_eV": 0.03, "onset_of_direct_absorption_at_10_per_μm_eV": 3.02, "direct_absorption_at_589_nm_per_μm": 0, "efficiency_of_an_ideal_solar_cell_0.5_μm_thick_by_direct_absorption_percent": 5.1}, "ground_state": {"method": "r²SCAN+U", "program": "dft", "energy_above_hull_meV_per_atom": 0, "magnetic_order": "antiferromagnetic", "kind_of_order_is_decided_in_this_method": false}, "notes_on_the_results": {"notes": ["Every transition is moved up by 2.09 eV, which makes the least direct gap 2.95 eV, as in HSE06. The band gap in HSE06 is 2.92 eV, and without phonons nothing is absorbed between the two.", "The transition across r²SCAN+U's least direct gap is forbidden or nearly so: its Kane energy 2|p|²/m is under 0.01 eV. No transition at that point up to 3.0 eV higher has a mean Kane energy of 1 eV. But absorption is strong just above that gap, so the transition across the least direct gap doesn't describe the edge.", "The polarisations' onsets lie close together: their spread, from where one reaches 1 per μm to where all do, is 0.01 eV.", "Up to 10 eV, the mean ε₂, smoothed by 0.1 eV, has peaks of 0.89 at 3.1 eV, 2.3 at 4.1 eV, 1.8 at 4.6 eV and 1.9 at 7.8 eV.", "Sunlight (AM1.5G) offers 2.3 mA/cm² above the band gap of 2.92 eV, of which a film 500 nm thick on a mirror, with no reflection at its front, absorbs 2.1. With only the radiative loss of a perfect absorber with that gap, a film's efficiency would be 5.1%. That is as uncertain as the absorption near the edge.", "The shift exceeds the gap that it corrects, so the strength of the absorption near the edge is uncertain. Where that absorption is strong, the index is uncertain too, even at long wavelengths. In a magnet one shift for all transitions is crude, and those within an ion's own shell, which colour many such crystals, are missing.", "The remaining notes are on the crystal's structure and ground state.", "The crystal's relaxation began in space group C2/m with 29 atoms in the primitive cell, and didn't keep that symmetry.", "The magnetic order is undecided, since the lowest states are too close to rank with confidence.", "The gap depends on the order: in r²SCAN+U and on the same k-points, another state, with a net moment of 1.0 μB per formula unit, has a gap that is 0.32 eV narrower.", "The crystal has moments on Cu, which has no U, and in our tests on such compounds the gap in r²SCAN+U was typically a third of HSE06's."]}, "run_times": {"this_property": ["HSE06 single point with band energies (58 atoms, 12 k-points, bands at 7 k-points, spin-polarised): 3.7 min on 32 vCPUs (AMD EPYC).", "r²SCAN+U single point with independent-particle optics (58 atoms, 72 k-points, 419 bands, k·p interpolation between the k-points, spin-polarised): 8.6 min on 16 vCPUs (AMD EPYC).", "r²SCAN+U single point with independent-particle optics (58 atoms, 72 k-points, 1 k-point for the optics, 91 empty bands, spin-polarised): 14 min on 16 vCPUs (AMD EPYC).", "Together these used 7.9 vCPU-hours."]}}